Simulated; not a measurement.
{"formula": "Ba4MgSi2N6", "space_group": "Fddd", "property": "point defect", "of": {"defect": "P on Si's site"}, "method": {"name": "HSE06 supercell at one k-point, with the atoms held where r²SCAN left them after a search in PBEsol, and corrected for its size", "program": "VASP 6.6.1, with our DFT code for the band gap and the permittivities, and pydefect 0.10.1 for the correction", "known_error": "Twenty donors' levels were 0.13 eV from measured ones on average, but the eight deeper than 0.1 eV were 0.3 off and the worst 1.2."}, "notes": ["Charges from +1 to −1 were calculated, in a supercell of 78 atoms whose images lie 11.4 Å apart. There, at one mean-value k-point, away from Γ, VASP relaxed eleven defect structures with PBEsol, and then, with r²SCAN, the best at each charge that the defect held. A relaxation stops, often at its first step in the second functional, once it is predicted to gain under 4 meV more in the first or 8 meV in the second, and that gain is counted. One that runs out of steps may have up to 50 meV left. The size correction (after Kumagai and Oba) uses a static permittivity of 19 to 26 by axis.", "Only the nearest neighbours are listed, so longer bonds may be left out.", "The remaining notes are on the crystal's structure and ground state.", "The gap in r²SCAN is typically 20 to 30% too narrow, by our tests."], "caution": "Some of these results are doubtful; see the notes after them.", "values": {"host_band_gap_eV": 2.56, "stable_charges": [1, 0], "transition_levels": [{"charges": "+1/0", "above_valence_band_eV": 2.53, "below_conduction_band_eV": 0.02, "kind": "shallow donor"}]}, "structure": {"origin_choice": 2, "cell": {"a": 7.89, "b": 11.363, "c": 20.414}, "sites": [["Ba", "16g", 0.125, 0.125, 0.2938], ["Ba", "16g", 0.125, 0.125, 0.4749], ["Mg", "8a", 0.125, 0.125, 0.125], ["Si", "16e", 0.4671, 0.125, 0.125], ["N", "16f", 0.125, 0.5099, 0.125], ["N", "32h", 0.0855, 0.3705, 0.4431]], "relaxed_in": "r²SCAN", "starting_structure": "a calculated one from the Materials Project"}, "ground_state": {"method": "r²SCAN", "program": "our DFT code", "energy_above_hull_meV_per_atom": 0, "magnetic_order": "none"}, "notes_on_the_results": {"notes": ["VASP then ran HSE06 on two of the defect's structures and on the perfect cell, with the atoms held. Those are the states that were stable in r²SCAN or might become so, and the hybrid hasn't tested any other charge. The valence-band top is the perfect cell's highest level, moved by r²SCAN's step from its k-point to the true top, and the gap of 2.6 eV is HSE06's by our DFT code.", "As the Fermi level rises through the gap, the defect's charge goes from +1 to 0. (+1/0) is shallow: no deeper state of its electron was found, and a hydrogen-like model with a calculated band mass of 0.81 free-electron masses binds it by roughly 0.024 eV. No negative state was found to be stable in the gap.", "Counting from the valence-band top, the study from r²SCAN's energies, in the same gap, has (+1/0) shallow, about 0.024 eV from the conduction-band bottom by a hydrogen-like model.", "At a charge of +1, it has 4 N at 1.64 to 1.71 Å, where Si had 4 N at 1.74 to 1.81 Å.", "In HSE06 some of the charge is in a band at a charge of 0, so that state is left out.", "These further numbers aren't settled. A state at a charge of 0 isn't counted, since some of the charge is in a band. If it is counted, then by HSE06's own states, at +1 and 0, (+1/0) lies 0.13 eV below the conduction-band bottom. The energy of so spread an electron depends on the cell. At its one k-point, the perfect crystal's lowest empty level lies 0.10 eV above the conduction-band bottom, and the electron gains up to 0.10 eV by exchange with itself.", "A shallow level's depth isn't the hybrid's own, since the model takes its mass and permittivity from the study in r²SCAN. HSE06 often makes so wide a gap too narrow, by a few tenths of an eV or, in the widest, by over 2 eV, so levels may lie further from one edge or both than is given, and one just inside the true gap may be missed."]}, "run_times": {"this_property": ["Our DFT code, r²SCAN single point (26 atoms, 24 k-points): 19 s on 4 vCPUs (AMD EPYC).", "Our DFT code, HSE06 single point with band energies (26 atoms, 24 k-points, bands at 3 k-points): 3.1 min on 16 vCPUs (AMD EPYC).", "Our DFT code, r²SCAN single point with band energies (26 atoms, 63 k-points, bands at 4 k-points): 8 s on 16 vCPUs (AMD EPYC).", "Our DFT code, r²SCAN DFPT Γ-point phonons, permittivity and Born charges with their ground state (26 atoms, 45 k-points, further k-points of its own for the field's response): 74 s on 16 vCPUs (AMD EPYC).", "pydefect, finite-size charge corrections, 11 runs: 2 to 3 s each on 4 vCPUs (AMD EPYC), summing to 28 s.", "Its runs, timed or not, include those on the perfect crystal, and the semilocal search for the defect's structures."]}}